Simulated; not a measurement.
{"formula": "LaCuOTe", "space_group": "P4/nmm", "property": "the gap in a hybrid whose exact exchange follows the crystal's screening at every distance", "method": {"name": "a range-separated dielectric-dependent hybrid, starting from the crystal as relaxed in r²SCAN", "program": "dft", "run_in": "DD-RSH-CAM with spin–orbit coupling", "in_general": "DD-RSH-CAM (Chen et al., 2018, Phys. Rev. Materials 2, 073803) has full exact exchange at short range, and at long range a share 1/ε∞, by r²SCAN. Elements beyond Ni bring spin–orbit coupling, except beside some lanthanides. Zero-point motion is omitted. On 37 semiconductors without O or Cu, at measured cells, its mean error was 0.16 eV, and plain HSE06's 0.22. Many oxides' gaps are 0.5 to 1 eV too wide. The DFT code gives the permittivity, the screening and the levels. Our own scripts fit the range, and find the band edges, taking levels between the k-mesh's points from a like hybrid of shorter range.", "caveats": ["In our tests DD-RSH-CAM gives Cu₂O its measured gap, but makes those of CuCl, CuBr and CuI 0.5 to 0.8 eV too wide."]}, "notes": ["The DFT code calculated the crystal as relaxed in r²SCAN, with no atom moved, and made its orbitals self-consistent in the dielectric-dependent hybrid DD-RSH-CAM. Here its share of exact exchange falls from 100% at short range to 12.5% at long range, and the rest is PBE's. The share is half way down when two electrons are 0.36 Å apart.", "In our tests DD-RSH-CAM gives Cu₂O its measured gap, but makes those of CuCl, CuBr and CuI 0.5 to 0.8 eV too wide."], "structure": {"origin_choice": 2, "cell": {"a": 4.178, "c": 9.376}, "sites": [["La", "2c", 0.25, 0.25, 0.3737], ["Cu", "2a", 0.75, 0.25, 0], ["O", "2b", 0.75, 0.25, 0.5], ["Te", "2c", 0.25, 0.25, 0.8266]], "relaxed_in": "r²SCAN", "starting_structure": "a calculated one from the Materials Project"}, "values": {"band_gap_by_DD-RSH-CAM_in_eV": 2.41, "excess_of_the_least_direct_gap_over_the_band_gap_by_DD-RSH-CAM_in_eV": 0, "electronic_permittivity_by_r²SCAN": 8.0, "inverse_range_of_the_screening_in_Å⁻¹": 1.31}, "notes_on_the_results": {"notes": ["The share at long range is the inverse of the electronic permittivity, which by perturbation theory in r²SCAN is 8.00, the mean of the principal values 7.22, 8.39 and 8.39.", "The inverse range, μ = 1.31 Å⁻¹, is fitted to the screening, as calculated at 674 wavevectors in the random-phase approximation on r²SCAN's bands.", "Band gap in DD-RSH-CAM, with spin–orbit coupling: 2.41 eV, direct, at Γ. Without the coupling the band gap is 2.66 eV."]}, "run_times": {"this_calculation": ["r²SCAN DFPT permittivity and Born charges with their ground state (8 atoms, 128 k-points, 432-point k-mesh for the density and further k-points of its own for the field's response): 49 s on 16 vCPUs (AMD EPYC).", "RPA@r²SCAN dielectric matrix at one q-point with its ground state (8 atoms, 4 k-points, 683 empty bands, 150 eV screening cutoff): 15 s on 16 vCPUs (AMD EPYC).", "DD-RSH-CAM single point (8 atoms, 147 k-points): 47 s on 16 vCPUs (AMD EPYC).", "DD-RSH-CAM's screened stand-in single point with band energies (8 atoms, 147 k-points, bands at 3 k-points): 65 s on 16 vCPUs (AMD EPYC).", "DD-RSH-CAM+SOC single point (8 atoms, 147 k-points): 4.4 min on 16 vCPUs (AMD EPYC).", "Together these used 2.0 vCPU-hours."]}}